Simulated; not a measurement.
{"formula": "V2Sn", "space_group": "I4/mmm", "property": "relaxed structure and formation energy", "method": {"name": "r²SCAN", "program": "dft", "known_error": "On alloys and other crystals with few anions or none in our tests, it missed measured formation enthalpies by 0.05 eV per atom and volumes by 1.5% on average. Its competing phases and elements may have used any of our builds. Put on one zero, their energies agreed within 0.13 meV per atom in nine of ten, but about one magnetic run in fifty ended in another state."}, "notes": ["A learned potential took the relaxation's first steps, and DFT finished it. No distortion of lower symmetry was looked for, except any that an order of spins or orbitals brings, so the crystal may be unstable against one.", "The values with spin–orbit coupling rest on a further run, with no atom moved and the spins started along c. All the others leave it out.", "The hull is built from a list of measured and predicted phases of these elements, in the same method. Most of those were relaxed by a learned potential and then loosely by DFT, which in a few left the potential's cell as it was.", "In our tests the cohesive energies of 22 transition metals missed by 0.4 eV per atom on average, and a compound carries its elements' errors in proportion.", "The formation energy is relative to bcc V and grey Sn.", "Our list of phases has no other structure of this formula, so none was compared.", "In an intermetallic compound, boride, carbide or silicide of a transition metal, the gap in r²SCAN can be too wide as well as too narrow.", "r²SCAN can choose the wrong magnetic order, or give one to a crystal that really has none."], "structure": {"cell": {"a": 3.343, "c": 8.827}, "sites": [["V", "4e", 0, 0, 0.3207], ["Sn", "2a", 0, 0, 0]], "relaxed_in": "r²SCAN", "before_relaxation": {"source": "a calculated one from the Open Quantum Materials Database", "space_group": "I4/mmm", "cell": {"a": 3.251, "c": 8.984}, "sites": [["V", "4e", 0, 0, 0.3114], ["Sn", "2a", 0, 0, 0]]}}, "values": {"formation_energy_eV_per_atom": -0.17, "energy_above_hull_meV_per_atom": 0, "cohesive_energy_eV_per_atom": 4.37, "band_gap_eV": 0.53, "gap_is_direct": false, "least_direct_gap_eV": 0.71, "density_g_per_cm3": 7.43, "volume_Å3_per_atom": 16.44, "magnetic_order": "antiferromagnetic", "kind_of_order_is_decided_in_this_method": true, "net_moment_μB_per_formula_unit": 0.0, "formation_energy_with_spin_orbit_eV_per_atom": -0.169, "band_gap_with_spin_orbit_eV": 0.53, "dimensions_of_bonding": 3, "is_polar": false, "nearest_neighbours_Å": {"V–V": 2.67, "V–Sn": 2.83}, "neighbours": {"V": "9 V (4 at 2.67, 1 at 3.17 and 4 at 3.34 Å) and 5 Sn (1 at 2.83 and 4 at 2.85 Å)", "Sn": "10 V (2 at 2.83 and 8 at 2.85 Å) and 4 Sn at 3.34 Å"}, "lowest_mixture_of_other_formulas": [{"formula": "V3Sn", "space_group": "Pm-3n", "share_of_atoms": 0.667, "formation_energy_eV_per_atom": -0.147, "structure_is_from": "the Materials Project"}, {"formula": "VSn", "space_group": "P6/mmm", "share_of_atoms": 0.333, "formation_energy_eV_per_atom": -0.12, "structure_is_by_analogy": true}], "energy_above_that_mixture_meV_per_atom": -32}, "notes_on_the_results": {"notes": ["The relaxed crystal is itself among the listed phases, one from OQMD.", "The band gap is indirect, from the zone-boundary point k = (0.5, 0.5, 0.5) to a point near k = (0.39, 0.39, 0). The least direct gap lies at a point near k = (0.4, 0.4, 0). Here k is in the reciprocal axes of the conventional cell."]}, "run_times": {"relaxation_and_ground_state": ["The learned potential PET-OMat, first guess at the structure, which DFT may not use (3 atoms): 7 s on 4 vCPUs (Intel Xeon).", "r²SCAN single point, 21 runs: from 4 s (3 atoms, 784 k-points, light settings) to 15 s (6 atoms, 400 k-points, spin-polarised, light settings) on 4 vCPUs (AMD EPYC), summing to 2.7 min.", "r²SCAN relaxation, 5 runs (3 atoms): from 9 s (864 k-points, 6 steps) to 16 s (864 k-points, spin-polarised, 7 steps) on 4 vCPUs (AMD EPYC), summing to 62 s.", "r²SCAN relaxation (3 atoms, 4,608 k-points, 6 steps): 12 s on 16 vCPUs (AMD EPYC).", "r²SCAN single point with band energies, 6 runs (3 atoms, spin-polarised): from 6 s (243 k-points, bands at 14 k-points) to 17 s (864 k-points, bands at 212 k-points) on 4 vCPUs (AMD EPYC), summing to 63 s.", "r²SCAN+SOC single point with band energies (3 atoms, 243 k-points, bands at 14 k-points): 9 s on 4 vCPUs (AMD EPYC).", "Together these used 23 vCPU-minutes."]}}